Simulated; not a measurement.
{"formula": "Sn2MoF8", "space_group": "P-1", "property": "magnetic ground state among collinear orders", "method": {"name": "r²SCAN+U+rVV10 (U = 2.7 eV on Mo)", "program": "dft", "known_error": "On oxides and halides with a U in our tests, it told rightly whether a magnet has a net moment or is an antiferromagnet in 158 of 184, missed measured ordered moments by 0.3 μB on average, and gave an order to 10 of 11 that really have none. Its competing phases and elements may have used one too. Put on one zero, their energies agreed within 0.13 meV per atom in nine of ten, but about one magnetic run in fifty ended in another state."}, "notes": ["The moments are spins alone, and a site's is that within a sphere whose radius is about 0.4 of its atom's shortest bond. That holds only a third to three quarters of a 4d or 5d ion's spin.", "A label such as F2 counts that element's sites, in the structure's order.", "The values with spin–orbit coupling rest on a further run, with no atom moved and the spins started along c. All the others leave it out.", "With a U, an order of the d orbitals can distort a crystal far more than it really does."], "caution": "Some of these results are doubtful; see the notes after them.", "structure": {"cell": {"a": 5.09, "b": 5.304, "c": 6.807, "alpha": 74.56, "beta": 70.3, "gamma": 87.02}, "sites": [["Sn", "2i", 0.3154, 0.3974, 0.3339], ["Mo", "1a", 0, 0, 0], ["F", "2i", 0.1085, 0.7044, 0.5095], ["F", "2i", 0.1707, 0.6501, 0.0801], ["F", "2i", 0.2403, 0.1407, 0.1182], ["F", "2i", 0.2859, 0.0992, 0.7183]], "relaxed_in": "r²SCAN+U+rVV10 (U = 2.7 eV on Mo)", "starting_structure": "a calculated one from the Alexandria database"}, "values": {"magnetic_order": "ferromagnetic", "kind_of_order_is_decided_in_this_method": false, "net_moment_μB_per_formula_unit": 2.0, "magnetisation_T": 0.14, "site_moments_μB": {"Mo": 1.09, "F2": 0.04}, "with_spin_orbit": {"sizes_of_spin_moments_μB": {"Mo": 1.09}, "net_spin_moment_μB_per_formula_unit": 2.0}, "without_it_on_the_same_k_points": {"sizes_of_spin_moments_μB": {"Mo": 1.09}, "net_spin_moment_μB_per_formula_unit": 2.0}, "list_of_orders": [{"order": "spins opposed in all of the Mo–Mo pairs at 5.09 Å, none at 5.30 Å and none at 6.81 Å", "energy_meV_per_magnetic_atom": -0.1}, {"order": "parallel spins", "energy_meV_per_magnetic_atom": 0}, {"order": "spins opposed in none of the Mo–Mo pairs at 5.09 Å, none at 5.30 Å and all at 6.81 Å", "energy_meV_per_magnetic_atom": 0.0}, {"order": "spins opposed in all of the Mo–Mo pairs at 5.09 Å, none at 5.30 Å and all at 6.81 Å", "energy_meV_per_magnetic_atom": 0.1}]}, "ground_state": {"method": "r²SCAN+U+rVV10", "program": "dft", "energy_above_hull_meV_per_atom": 75}, "notes_on_the_results": {"notes": ["By their coarse meshes of k-points, the list's energies can be several meV off.", "The lowest orders that were compared lie within 1 meV per magnetic atom of each other, so in this method the crystal would order only below about 10 K, if at all, unless other pairs of spins couple more strongly.", "The crystal's relaxation began in space group C2/m with 11 atoms in the primitive cell, and didn't keep that symmetry.", "Started from a learned potential's guess instead, DFT relaxes the crystal into another form, with space group P-1 and 14.43 Å³ per atom, which is 14 meV per atom lower, and which the energy above the hull doesn't count. That form is ferromagnetic, with moments of up to 1.09 μB within atomic spheres.", "The magnetic order is undecided, since the lowest states are too close to rank with confidence. One of them has opposed spins and no net moment, and the values are for another.", "No state is clearly lower than this one, of those found from 13 collinear starts. The list's distances and energies, per Mo, are from rougher runs with fewer k-points, on the structure relaxed from parallel spins. With the full k-points, and relaxed only where that promised a gain, the best other state lies 0.1 meV per Mo lower. That is so slight that parallel spins are shown by convention. The gap depends on the order: in r²SCAN+U+rVV10 and on the same k-points, another state, with opposed spins and no net moment, has a gap that is 0.16 eV wider. The list leaves out further states, from +0.2 up.", "The electrons with a U may settle in several states, and this is the lowest that a search found in this cell. The orbitals with a U have less symmetry than the starting structure, and the atoms were free to follow.", "The gap in r²SCAN+U+rVV10 may be too narrow, but a U on Mo or W can also open a gap in a crystal that is really a metal."]}}